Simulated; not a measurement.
{"formula": "C6H4ClN3O4", "space_group": "P2_1", "property": "band gap", "method": {"name": "HSE06, without phonons or spin–orbit coupling, but for the values that name the coupling", "program": "dft", "known_error": ""}, "notes": ["HSE06's band edges were sought on its k-mesh, at points where the ground state's bands lie at or near their edges, and where its own levels pointed to a narrower gap. So a place that symmetry doesn't fix is usually taken from those bands, and is only rough.", "Coordinates of k are in the reciprocal axes of the conventional cell."], "caution": "The crystal's structure or ground state is in some doubt; see the notes after the results.", "values": {"band_gap_eV": 2.97, "gap_type": "indirect", "valence_top_at": "near k = (0.48, 0.33, 0.01)", "conduction_bottom_at": "near k = (0, 0.36, 0.08)", "least_direct_gap_eV": 3.05, "least_direct_gap_at": "near k = (0.48, 0.33, 0.01)", "band_gap_with_spin_orbit_eV": 2.97}, "structure": {"cell": {"a": 8.058, "b": 3.587, "c": 13.281, "beta": 86.66}, "sites": [["C", "2a", 0.0263, -0.0463, 0.2806], ["C", "2a", 0.0575, 1, 0.1783], ["C", "2a", 0.1457, 0.0384, 0.3499], ["C", "2a", 0.2104, 0.1403, 0.1431], ["C", "2a", 0.2946, 0.185, 0.3147], ["C", "2a", 0.3352, 0.2507, 0.2096], ["H", "2a", 0.0341, 0.423, 0.8743], ["H", "2a", 0.1193, -0.0056, 0.4298], ["H", "2a", 0.4362, 0.9637, 0.7674], ["H", "2a", 0.4911, 0.9582, 0.8925], ["O", "2a", 0.1454, 0.9945, 0.9817], ["O", "2a", 0.1478, 0.1943, 0.5954], ["O", "2a", 0.2417, 0.279, 0.7437], ["O", "2a", 0.3621, 0.3379, 0.0006], ["N", "2a", 0.1314, 0.3001, 0.6834], ["N", "2a", 0.2401, 0.159, 0.0353], ["N", "2a", 0.4801, 0.4017, 0.1809], ["Cl", "2a", 0.4412, 0.3054, 0.398]], "relaxed_in": "r²SCAN+rVV10", "starting_structure": "a measured one from the Crystallography Open Database"}, "ground_state": {"method": "r²SCAN+rVV10", "program": "dft", "energy_above_hull_meV_per_atom": 546, "band_gap_eV": 2.2, "magnetic_order": "none"}, "notes_on_the_results": {"notes": ["Spin–orbit coupling doesn't change the gap in r²SCAN on this structure, and so is taken not to change HSE06's.", "The remaining notes are on the crystal's structure and ground state.", "The crystal's relaxation moved far from the starting structure."]}, "run_times": {"this_property": ["HSE06 single point with band energies (36 atoms, 30 k-points, bands at 9 k-points): 57 s on 16 vCPUs (AMD EPYC).", "r²SCAN single point, 2 runs (36 atoms): 11 s (30 k-points) and 49 s (120 k-points) on 4 vCPUs.", "r²SCAN single point with band energies (36 atoms, 30 k-points, bands at 67 k-points): 17 s on 16 vCPUs (AMD EPYC).", "r²SCAN single point with band energies, 2 runs (36 atoms, 30 k-points): 25 s (bands at 30 k-points) and 55 s (bands at 51 k-points) on 4 vCPUs (Intel Xeon 6975P-C).", "r²SCAN+SOC single point with band energies (36 atoms, 30 k-points, with a search for the band edges over many further k-points): 1.8 min on 16 vCPUs (AMD EPYC).", "Together these used 58 vCPU-minutes.", "Of these, the runs added for a study of the band edges with spin–orbit coupling (methods run: r²SCAN, r²SCAN+SOC) used 42 vCPU-minutes.", "A calculation may also rest on runs that weren't added for it."]}}